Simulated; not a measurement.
{"formula": "Rb2Rh3Se4", "space_group": "Fmmm", "property": "Bader charges", "method": {"name": "r²SCAN+rVV10, with Bader's analysis of the density", "program": "our DFT code", "known_error": "In our tests on over 100 crystals, our DFT code's and VASP's mean charges of an element differed by 0.01 e in the median, and by about 0.3 e at most, in perchlorates, where our DFT code's match a calculation with all the electrons."}, "notes": ["A Bader charge is not an oxidation state: in a salt it's usually smaller, and in an alloy it also counts how the atoms share the space.", "Our own script averages the atoms' charges, and gives any maximum of the density on a bond between two like atoms of a non-metal or metalloid to those atoms.", "The remaining notes are on the crystal's structure and ground state.", "Without a U, the gap in r²SCAN+rVV10 of a compound with moments on an open d shell can be several times too narrow.", "r²SCAN+rVV10 can choose the wrong magnetic order, or give one to a crystal that really has none."], "caution": "The crystal's structure or ground state is in some doubt; see the notes after the results.", "values": {"mean_charges_e": {"Rb": 0.8, "Rh": 0.12, "Se": -0.49}, "mean_basin_volumes_Å3": {"Rb": 26.7, "Rh": 19.6, "Se": 28.6}}, "structure": {"cell": {"a": 6.139, "b": 10.605, "c": 13.929}, "sites": [["Rb", "8i", 0, 0, 0.3493], ["Rh", "4a", 0, 0, 0], ["Rh", "8e", 0.25, 0.25, 0], ["Se", "16m", 0, 0.1666, 0.1212]], "relaxed_in": "r²SCAN+rVV10", "starting_structure": "a calculated one from the Alexandria database"}, "ground_state": {"method": "r²SCAN+rVV10", "program": "our DFT code", "energy_above_hull_meV_per_atom": 27, "magnetic_order": "antiferromagnetic"}, "notes_on_the_results": {"notes": ["The remaining notes are on the crystal's structure and ground state.", "The ground state leaves out spin–orbit coupling, which is strong on Rh, and can change or remove the moments, and with them the order and any gap."]}, "run_times": {"this_property": ["Our DFT code, r²SCAN+rVV10 single point with Bader charges (18 atoms, 96 k-points, spin-polarised): 20 s on 16 vCPUs (AMD EPYC)."]}}